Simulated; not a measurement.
{"formula": "In3PaBr7", "space_group": "Cm", "property": "electric field gradients and quadrupole couplings", "method": {"name": "r²SCAN+rVV10", "program": "dft", "known_error": "In our tests on 74 crystals, none a known magnet or with a U, 83 quadrupole couplings lay typically 10% from the measured ones, but small ones can be far off, and in four salts with nearly degenerate d orbitals Fe's Mössbauer splittings were mostly 1.6 to 3 times too large."}, "notes": ["The gradients are for atoms at rest. Vzz is the tensor's principal value of largest size. A coupling is the size of eQVzz/h, for the isotope's tabulated quadrupole moment Q (Stone, IAEA, INDC(NDS)-0833, 2021). A site's number counts its element's sites in the structure's order.", "Spin–orbit coupling is left out, which can move the gradients at and beside In and Pa. In our tests it moved some heavy elements' by next to nothing, and Bi's in Bi₂Se₃ by over half.", "The gradients are those of the magnetic state, whose order, uneven filling of the orbitals or slight distortion can give a site a gradient or an asymmetry that the structure's symmetry forbids. Where it makes a site's atoms differ, the largest is given. An NQR line leaves out the hyperfine field of that order, which would split it.", "The remaining notes are on the crystal's structure and ground state.", "Few compounds of Pa have been made, so a missing competing phase is likelier than usual.", "A partly filled 5f shell has several states in r²SCAN, and a calculation can end in one that is up to 0.1 eV per atom above the lowest, with another gap and another ranking of the magnetic orders.", "r²SCAN puts the filled 5f levels of protactinium too high and the empty ones too low, so the real gap may be much wider than r²SCAN's, as it was by 1.5 to 2 eV in our tests of three dioxides.", "With spin–orbit coupling a gap in r²SCAN+rVV10 is usually too narrow, so it needn't be nearer the real one than the gap without.", "r²SCAN+rVV10 can choose the wrong magnetic order, or give one to a crystal that really has none."], "caution": "Some of these results are doubtful; see the notes after them.", "structure": {"cell": {"a": 11.278, "b": 9.477, "c": 9.207, "beta": 128.93}, "sites": [["In", "2a", 0, 0, 0], ["In", "4b", 0.0089, 0.3071, 0.3906], ["Pa", "2a", 0.4235, 0, 0.8329], ["Br", "2a", 0.0973, 0, 0.4582], ["Br", "2a", 0.2534, 0, -0.0435], ["Br", "2a", 0.6451, 0, 0.7848], ["Br", "4b", 0.1225, 0.3156, 0.1483], ["Br", "4b", 0.3636, 0.2777, 0.6638]], "relaxed_in": "r²SCAN+rVV10", "starting_structure": "a calculated one from the Alexandria database"}, "values": {"sites": {"In1": {"Vzz_1e21_V_per_m2": -2.18, "asymmetry": 0.38, "isotope": "115In", "quadrupole_coupling_size_MHz": 40.7, "highest_NQR_line_MHz": 6.7}, "In2": {"Vzz_1e21_V_per_m2": -5.26, "asymmetry": 0.41, "isotope": "115In", "quadrupole_coupling_size_MHz": 98.1, "highest_NQR_line_MHz": 16.1}, "Pa": {"Vzz_1e21_V_per_m2": null}, "Br1": {"Vzz_1e21_V_per_m2": -12.7, "asymmetry": 0.21, "Vzz_axis": "at 84° to its shortest bond (to In)", "isotope": "79Br", "quadrupole_coupling_size_MHz": 95.1, "highest_NQR_line_MHz": 47.9}, "Br2": {"Vzz_1e21_V_per_m2": 11.2, "asymmetry": 0.19, "Vzz_axis": "towards a neighbouring Pa", "isotope": "79Br", "quadrupole_coupling_size_MHz": 83.8, "highest_NQR_line_MHz": 42.1}, "Br3": {"Vzz_1e21_V_per_m2": -9.23, "asymmetry": 0.9, "Vzz_axis": "along b", "isotope": "79Br", "quadrupole_coupling_size_MHz": 68.9, "highest_NQR_line_MHz": 38.9}, "Br4": {"Vzz_1e21_V_per_m2": -9.19, "asymmetry": 0.87, "Vzz_axis": "at 85° to its shortest bond (to Pa)", "isotope": "79Br", "quadrupole_coupling_size_MHz": 68.6, "highest_NQR_line_MHz": 38.4}, "Br5": {"Vzz_1e21_V_per_m2": 7.42, "asymmetry": 0.27, "Vzz_axis": "at 14° to its shortest bond (to Pa)", "isotope": "79Br", "quadrupole_coupling_size_MHz": 55.4, "highest_NQR_line_MHz": 28.0}}}, "ground_state": {"method": "r²SCAN+rVV10", "program": "dft", "energy_above_hull_meV_per_atom": 43, "magnetic_order": "ferromagnetic", "kind_of_order_is_decided_in_this_method": false}, "notes_on_the_results": {"notes": ["In 10²¹ V/m², Vzz comes out as +8.48 (asymmetry 0.48) at Pa. That isn't given as a value, since the f shell may be partly filled, and this calculation can't be relied on for which of its orbitals are filled.", "By Löwdin's projections, Br1's p orbital along the axis of Vzz holds 1.87 electrons, and the two across it 1.72 each on average; Br2's p orbital along the axis of Vzz holds 1.65 electrons, and the two across it 1.81 each on average; Br3's p orbital along the axis of Vzz holds 1.83 electrons, and the two across it 1.72 each on average. These counts move charge from anions to cations, so they compare only between sites with like neighbours, and to about 0.03 electron. In our tests an imbalance of under 0.2 electron followed the gradient poorly.", "Where the asymmetry is near 1, Vzz's sign and axis say little.", "The remaining notes are on the crystal's structure and ground state.", "The ground state's moments on protactinium are the spins alone, without the orbital moments that spin–orbit coupling brings. The real moments on protactinium, and their order, may be quite different, or they may vanish.", "The magnetic order is undecided, since the lowest states are too close to rank with confidence. The spins lie 7.4 Å or more apart and hardly couple, so they would be paramagnetic at all but the lowest temperatures."]}, "run_times": {"this_property": ["r²SCAN+rVV10 single point with electric field gradients (11 atoms, 128 k-points, spin-polarised): 70 s on 16 vCPUs (Intel Xeon).", "r²SCAN+rVV10 single point (11 atoms, 128 k-points, spin-polarised): 61 s on 16 vCPUs (Intel Xeon).", "Together these used 35 vCPU-minutes."]}}